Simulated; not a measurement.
{"material": "Al0.75Sc0.25N with B on 2.08% of the cation sites, stress-free", "series": ["Wurtzites with 1 B on cation sites, in a cell of 48 formula units, stress-free: the host changes", "Al0.75Sc0.25N with 1 X on cation sites, in a cell of 48 formula units, stress-free: the element X changes", "Al0.75Sc0.25N with n B on cation sites, in a cell of 48 formula units, stress-free: the number n changes"], "method": "Plane-wave PAW DFT in our DFT code, with static nuclei, in a neutral periodic cell of 48 formula units, Al35Sc12BN48. Structures were searched with the learned potential PET-MAD, which also proposed the steps, and relaxed on r²SCAN+rVV10's forces at the k-point (¼, ¼, ¼). Values in r²SCAN, PBEsol and LDA are each relaxed again in that functional, on its own lattice, and HSE06's are single points on the r²SCAN+rVV10 structures. Energies, gaps and charges are taken on four k-points that include Γ, after a search for lower electronic states, which also tries spin in the main method, and in the others if the gap is narrow. A gap is between the last filled and the first empty level there, a defect's included. The smooth cutoff is centred at 570 eV, or 510 eV in HSE06. The cell's size and c/a are free, and it keeps its hexagonal shape. The cations are in one fixed quasi-random arrangement. Coordinations are Hoppe's effective ones, with their weighted bond lengths. The dopants' and vacancies' sites aren't searched again in the reversed state, so it can differ in energy. Uniform reversal is a climbing elastic band on which the columns of atoms along c are held in step. The atoms are otherwise free. A barrier is its top over the starting state. That top wasn't tested for a second unstable direction, so a lower way may lie beside it. The polarisation is half the charge that a reversal moves along c, by Berry phases. Those phases, and the images' and the reversed state's energies, are at (¼, ¼, ¼). The steepest slope is the field along c at which the band's own path would run downhill throughout. Nothing is relaxed in a field, so it only estimates the intrinsic coercive field. Real films switch by nuclei and moving walls, at lower fields. The free path holds no atoms, and its barrier depends on the cell's size. It was searched with PET-MAD, on which its way between the saddles rests. The other methods have only the saddle that is highest in the main one.", "known_errors": ["The checks against measurements give mean differences, for r²SCAN+rVV10 unless another method is named. Our marks were set beforehand. A value's is in brackets, and changes between compositions or stresses have to be within 50% of their size, with 80% going the right way.", "The polarisation, against the remanent one of AlScN, AlBN, AlYN, AlGdN, GaScN and ZnMgO films: 7% off on 15 values (mark 10%); the changes are 37% off; 6 of 6 go the right way. This met our marks.", "The steepest slope of a uniform reversal's energy against its polarisation, in stress-free cells, against alloy films' coercive fields: 4.0 times as large on 9 values (mark 50%). This missed our marks. In clamped AlScN it's 6 times. Films switch by nuclei and moving walls.", "That slope's relative changes, against those of coercive fields: the changes are 39% off; 12 of 14 go the right way. This met our marks.", "Barriers have no measured values. Other dopants weren't checked, nor the effects of vacancies.", "VASP's r²SCAN+rVV10 differs by 1% on 6 barriers (of 228 meV per formula unit on average).", "In undoped crystals, on 24 barriers (of 409 meV per formula unit on average), the differences from the RPA are 3% for r²SCAN+rVV10, 4% for r²SCAN, 8% for PBEsol, 4% for LDA and 2% for HSE06.", "The free path is searched twice, the second time harder, and the lower sound one is kept. ", "Our DFT code warns that the Berry phases' mesh is coarse, but 2×2×4 k-points changed 7 polarisations by 0.2% at most.", "Another quasi-random arrangement of the dopants changed 12 uniform barriers by 4% on average, and 19 meV per formula unit at most."], "starting_state": {"r²SCAN+rVV10": {"a_A": 3.212, "c_A": 4.973, "c_over_a": 1.548, "mean_u": 0.3917, "least_and_most_buckling_of_a_column_A": [0.33, 0.73], "volume_per_cation_site_A3": 22.21, "by_element": {"Al": {"coordination": 4.0, "bond_A": 1.9, "bader_charge_e": 2.5}, "Sc": {"coordination": 4.0, "bond_A": 2.072, "bader_charge_e": 1.88}, "B": {"coordination": 3.9, "bond_A": 1.663, "bader_charge_e": 2.18}, "N": {"coordination": 3.8, "bond_A": 1.917, "bader_charge_e": -2.33}}}, "gap_eV": {"r²SCAN+rVV10": 3.79, "HSE06": 4.7}}, "uniform_reversal": {"by the layered hexagonal structure": {"motion": "Each buckled layer flattens, and buckles the other way.", "barrier_meV_per_formula_unit": {"r²SCAN+rVV10": 119.5, "r²SCAN": 128.6, "PBEsol": 88.9, "LDA": 83.5, "HSE06": 118.2}, "polarisation_uC_per_cm2": {"r²SCAN+rVV10": 116.5, "r²SCAN": 117.0, "PBEsol": 115.1, "LDA": 116.1}, "steepest_slope_as_a_field_there_and_back_MV_per_cm": {"r²SCAN+rVV10": [17.5, 17.2], "r²SCAN": [18.6, 18.2], "PBEsol": [13.8, 13.6], "LDA": [13.6, 13.4]}, "reversed_state's_energy_meV_per_formula_unit": {"r²SCAN+rVV10": 0.9, "r²SCAN": 1.1, "PBEsol": 0.5, "LDA": 0.3}, "r²SCAN+rVV10": {"anions'_mean_travel_against_the_cations_A": 1.073, "effective_charge_of_an_anion_over_that_travel_e": -3.01, "images": {"charge_switched_uC_per_cm2": [0.0, 7.6, 18.1, 33.9, 56.8, 87.8, 117.4, 144.9, 175.5, 198.2, 214.1, 225.0, 232.9], "energy_meV_per_formula_unit": [0.0, 8.5, 32.4, 69.2, 105.1, 119.1, 116.9, 118.8, 105.2, 70.1, 33.6, 9.4, 0.9], "largest_force_left_eV_per_A": 0.04}}, "top": {"r²SCAN+rVV10": {"a_A": 3.356, "c_A": 4.344, "c_over_a": 1.294, "mean_u": 0.4751, "least_and_most_buckling_of_a_column_A": [0.07, 0.14], "volume_per_cation_site_A3": 21.18, "by_element": {"Al": {"coordination": 4.3, "bond_A": 1.944, "bader_charge_e": 2.51}, "Sc": {"coordination": 4.7, "bond_A": 2.103, "bader_charge_e": 1.88}, "B": {"coordination": 3.0, "bond_A": 1.573, "bader_charge_e": 2.22}, "N": {"coordination": 4.1, "bond_A": 1.951, "bader_charge_e": -2.35}}}, "gap_eV": {"r²SCAN+rVV10": 2.2, "HSE06": 3.05}}}}, "lowest_free_path_found": {"search": "PET-MAD relaxed 10 paths, towards 1 reversed state. The one that was kept, by its r²SCAN+rVV10 top, began as the route by the layered hexagonal structure, taken by single columns. It has 20 high summits in PET-MAD, of which r²SCAN+rVV10 refined 1.", "barrier_meV_per_formula_unit": {"r²SCAN+rVV10": 68.4, "r²SCAN": 66.6, "PBEsol": 64.2, "LDA": 65.7, "HSE06": 65.4}, "r²SCAN+rVV10": {"barrier_eV_per_cell": 3.28, "barrier_over_the_lowest_uniform_one": 0.57, "columns_at_the_top": {"under a fifth of the way": 13, "on their way": 2, "over four fifths of the way": 9}}, "top": {"r²SCAN+rVV10": {"a_A": 3.236, "c_A": 4.944, "c_over_a": 1.528, "mean_u": 0.4828, "least_and_most_buckling_of_a_column_A": [-0.73, 0.58], "volume_per_cation_site_A3": 22.42, "by_element": {"Al": {"coordination": 3.9, "bond_A": 1.897, "bader_charge_e": 2.5}, "Sc": {"coordination": 4.0, "bond_A": 2.074, "bader_charge_e": 1.89}, "B": {"coordination": 3.9, "bond_A": 1.649, "bader_charge_e": 2.19}, "N": {"coordination": 3.7, "bond_A": 1.914, "bader_charge_e": -2.34}}}, "gap_eV": {"r²SCAN+rVV10": 3.22, "HSE06": 4.09}}}, "changes": {"from": "AlN with Sc on 25% of the cation sites, stress-free", "the barrier to uniform reversal by the layered hexagonal structure, in meV per formula unit": {"r²SCAN+rVV10": 2.1, "r²SCAN": 1.8, "PBEsol": 3.5, "LDA": 3.7, "HSE06": 2.9, "methods_agree_on_the_sign": "too close to tell"}, "the barrier on the lowest free path found, in meV per formula unit": {"r²SCAN+rVV10": -6.8, "r²SCAN": -6.6, "PBEsol": -7.2, "LDA": -7.7, "HSE06": -6.9, "methods_agree_on_the_sign": "yes"}, "the polarisation that reverses by the layered hexagonal structure, in μC/cm²": {"r²SCAN+rVV10": -0.4, "r²SCAN": -0.3, "PBEsol": -0.5, "LDA": -0.5, "methods_agree_on_the_sign": "too close to tell"}}, "r²SCAN+rVV10_structure_at_the_top_by_the_layered_hexagonal_structure": {"cell_A": [[10.068, 0.0, 0.0], [0.0, 11.625, 0.0], [0.0, 0.0, 8.688]], "fractional_positions": {"Al": "0.9965 0.0051 0.9807; 0.1557 0.2532 0.9865; 0.9972 0.1643 0.2330; 0.1591 0.4236 0.2215; 0.9952 0.0011 0.4789; 0.1544 0.2542 0.4720; 0.9937 0.1684 0.7262; 0.1550 0.4156 0.7361; 0.9968 0.5059 0.9728; 0.1530 0.9143 0.2309; 0.9961 0.5034 0.4850; 0.1550 0.7508 0.4856; 0.9929 0.6653 0.7182; 0.1579 0.9183 0.7299; 0.3269 0.1720 0.2334; 0.5036 0.4122 0.2348; 0.5068 0.2464 0.4779; 0.3333 0.4960 0.9837; 0.5051 0.7462 0.9798; 0.5049 0.9183 0.2353; 0.5078 0.7498 0.4799; 0.5060 0.9137 0.7242; 0.8372 0.2504 0.9821; 0.6720 0.1609 0.2357; 0.6747 0.9964 0.4804; 0.8335 0.2499 0.4776; 0.6751 0.1634 0.7245; 0.8385 0.4147 0.7309; 0.6710 0.5025 0.9745; 0.8410 0.7469 0.9739; 0.8448 0.9112 0.2320; 0.6749 0.5011 0.4847; 0.8388 0.7499 0.4837; 0.6759 0.6711 0.7306; 0.8384 0.9151 0.7269", "Sc": "0.1505 0.7468 0.9747; 0.3302 0.9978 0.9805; 0.5043 0.2505 0.9834; 0.3307 0.9959 0.4748; 0.3245 0.1716 0.7234; 0.5069 0.4174 0.7241; 0.3281 0.6688 0.2281; 0.3262 0.4925 0.4728; 0.3334 0.6694 0.7270; 0.6745 0.9943 0.9772; 0.8406 0.4208 0.2258; 0.6784 0.6681 0.2259", "B": "0.0030 0.6735 0.2376", "N": "0.9981 0.0035 0.2173; 0.1569 0.2526 0.2187; 0.9962 0.1644 0.4668; 0.1460 0.4139 0.4534; 0.9972 0.0039 0.7154; 0.1467 0.2580 0.7132; 0.9967 0.1680 0.9658; 0.1594 0.4191 0.9775; 0.0075 0.5375 0.2149; 0.1334 0.7451 0.2234; 0.9974 0.6643 0.4865; 0.1499 0.9118 0.4624; 0.9986 0.4973 0.7161; 0.1542 0.7575 0.7132; 0.9849 0.6585 0.9369; 0.1513 0.9217 0.9699; 0.3315 0.9985 0.2227; 0.5031 0.2446 0.2276; 0.3276 0.1805 0.4623; 0.5159 0.4123 0.4652; 0.3307 0.9891 0.7170; 0.5128 0.2410 0.7101; 0.3184 0.1763 0.9727; 0.5035 0.4266 0.9699; 0.3345 0.4867 0.2153; 0.5032 0.7596 0.2178; 0.3310 0.6772 0.4688; 0.5139 0.9123 0.4703; 0.3185 0.4897 0.7193; 0.5151 0.7514 0.7136; 0.3404 0.6612 0.9705; 0.5018 0.9047 0.9611; 0.6729 0.9948 0.2244; 0.8342 0.2412 0.2203; 0.6713 0.1619 0.4668; 0.8352 0.4168 0.4710; 0.6738 0.9980 0.7115; 0.8326 0.2510 0.7120; 0.6816 0.1689 0.9655; 0.8373 0.4151 0.9644; 0.6601 0.4948 0.2116; 0.8706 0.7433 0.2200; 0.6728 0.6655 0.4705; 0.8369 0.9138 0.4635; 0.6840 0.5082 0.7204; 0.8326 0.7553 0.7117; 0.6733 0.6688 0.9647; 0.8490 0.9071 0.9685"}}, "run_times": ["one route's r²SCAN+rVV10 relaxations and elastic bands in our DFT code, with starts and steps from PET-MAD (96 atoms): 449 s on 8 vCPUs (AMD EPYC).", "a search for paths with PET-MAD, and its r²SCAN+rVV10 saddles in our DFT code, 2 runs (96 atoms): 2,046 to 4,667 s each on 16 vCPUs (AMD EPYC, Intel Xeon).", "r²SCAN+rVV10 single points in our DFT code, with a search for lower electronic states and Bader charges (96 atoms): 776 s on 8 vCPUs (Intel Xeon).", "the phases, bands and saddle relaxed again in r²SCAN, in our DFT code, with steps from PET-MAD (96 atoms): 543 s on 8 vCPUs (AMD EPYC).", "r²SCAN single points in our DFT code, with a search for lower electronic states (96 atoms): 468 s on 8 vCPUs (Intel Xeon).", "the phases, bands and saddle relaxed again in PBEsol, in our DFT code, with steps from PET-MAD (96 atoms): 945 s on 8 vCPUs (Intel Xeon).", "PBEsol single points in our DFT code, with a search for lower electronic states (96 atoms): 100 s on 8 vCPUs (Intel Xeon).", "the phases, bands and saddle relaxed again in LDA, in our DFT code, with steps from PET-MAD (96 atoms): 589 s on 8 vCPUs (Intel Xeon).", "LDA single points in our DFT code, with a search for lower electronic states (96 atoms): 81 s on 8 vCPUs (Intel Xeon).", "HSE06 single points in our DFT code, with a search for lower electronic states (96 atoms): 878 s on 16 vCPUs (Intel Xeon).", "r²SCAN+rVV10 single points in our DFT code, with a search for lower electronic states and Berry phases (96 atoms): 168 s on 16 vCPUs (AMD EPYC).", "r²SCAN single points in our DFT code, with a search for lower electronic states and Berry phases (96 atoms): 633 s on 8 vCPUs (Intel Xeon).", "PBEsol single points in our DFT code, with a search for lower electronic states and Berry phases (96 atoms): 108 s on 8 vCPUs (AMD EPYC).", "LDA single points in our DFT code, with a search for lower electronic states and Berry phases (96 atoms): 123 s on 8 vCPUs (Intel Xeon)."]}